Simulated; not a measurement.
{"formula": "K4SmNp3O12", "space_group": "P-1", "property": "Mössbauer parameters", "of": {"nucleus": "237Np"}, "method": {"name": "r²SCAN", "program": "our DFT code", "known_error": "In our tests its isomer shifts missed 6 measured ones by 6 mm/s on average, of a range of 92."}, "notes": ["The parameters are for atoms at rest. They are calculated with harder PAW data than usual. Velocities are for the γ ray of 59.54 keV. They are calculated without the U, on the structure and in the magnetic order that r²SCAN+U gave. The coupling is eQVzz, for the ground level's tabulated quadrupole moment Q of +3886 mb (Stone, IAEA, INDC(NDS)-0833, 2021). A site's number counts its element's sites in the structure's order.", "Spin–orbit coupling is left out, which can move the gradients at and beside Np. In our tests it moved some heavy elements' by next to nothing, and Bi's in Bi₂Se₃ by over half.", "The gradients are those of the magnetic state, whose order, uneven filling of the orbitals or slight distortion can give a site a gradient or an asymmetry that the structure's symmetry forbids.", "The line was fitted to shifts from −57 to +35 mm/s, so one outside that range may be further off.", "The remaining notes are on the crystal's structure and ground state.", "The crystal's structure is within 0.1 Å of space group C2/m.", "Sm is calculated as trivalent, with its 4f electrons held in the core, so their moment and levels are left out. Its PAW file is pslibrary's, regenerated with an added f projector that was set by agreement with VASP.", "Sm's empty 4f level may really lie below the conduction band, and narrow the gap.", "The ground state's moments on neptunium are the spins alone, without the orbital moments that spin–orbit coupling brings. The real moments on neptunium, and their order, may be quite different, or they may vanish.", "VASP's runs for spin–orbit coupling didn't start from the ground state's filling of the orbitals, and with a U they may have ended in others.", "The ground state's values with spin–orbit coupling are our DFT code's without it, plus the changes that VASP finds in r²SCAN+U, since our DFT code can't add it with our PAW files that hold 4f electrons in the core.", "r²SCAN+U can choose the wrong magnetic order, or give one to a crystal that really has none.", "With a U, an order of the f orbitals can distort a crystal far more than it really does."], "caution": "The crystal's structure or ground state is in some doubt; see the notes after the results.", "structure": {"cell": {"a": 7.431, "b": 7.439, "c": 7.442, "alpha": 109.66, "beta": 109.33, "gamma": 109.31}, "sites": [["K", "1a", 0, 0, 0], ["K", "1e", 0.5, 0.5, 0], ["K", "1f", 0.5, 0, 0.5], ["K", "1g", 0, 0.5, 0.5], ["Sm", "1b", 0, 0, 0.5], ["Np", "1c", 0, 0.5, 0], ["Np", "1d", 0.5, 0, 0], ["Np", "1h", 0.5, 0.5, 0.5], ["O", "2i", 0.0036, 0.7251, 0.2382], ["O", "2i", 0.26, 0.4936, 0.2532], ["O", "2i", 0.2607, 0.7673, 0.0071], ["O", "2i", 0.2676, 0.007, 0.7747], ["O", "2i", 0.2678, 0.2623, 0.4946], ["O", "2i", 0.4863, 0.7434, 0.7428]], "relaxed_in": "r²SCAN+U (U = 1 eV on Np)", "starting_structure": "a calculated one from the Alexandria database"}, "values": {"sites": {"Np1": {"isomer_shift_mm_per_s": -36, "quadrupole_coupling_mm_per_s": null}, "Np2": {"isomer_shift_mm_per_s": -61, "quadrupole_coupling_mm_per_s": null}, "Np3": {"isomer_shift_mm_per_s": -61, "quadrupole_coupling_mm_per_s": null}}, "mean_isomer_shift_mm_per_s": -53}, "ground_state": {"method": "r²SCAN+U", "program": "our DFT code", "energy_above_hull_meV_per_atom": 5, "magnetic_order_without_4f_moments": "ferrimagnetic", "kind_of_order_is_decided_in_this_method": false}, "notes_on_the_results": {"notes": ["At Np1 the calculation gives a quadrupole coupling eQVzz of +32.04 mm/s, from Vzz = +16.4 towards a neighbouring O and η = 0.15, with Vzz in 10²¹ V/m².", "At Np2 the calculation gives a quadrupole coupling eQVzz of +23.01 mm/s, from Vzz = +11.8 towards a neighbouring O and η = 0.14, with Vzz in 10²¹ V/m².", "At Np3 the calculation gives a quadrupole coupling eQVzz of +24.76 mm/s, from Vzz = +12.7 towards a neighbouring O and η = 0.20, with Vzz in 10²¹ V/m².", "No quadrupole coupling is given as a value, since the f shell may be partly filled, and this calculation can't be relied on for which of its orbitals are filled.", "No hyperfine field is given, since at Np it usually comes mostly from the 5f electrons' orbital moment, which needs spin–orbit coupling.", "The isomer shift is against NpAl₂, from the density at the nucleus by a straight line that is fitted to the measured shifts of 6 sites. So few sites, of which only one is in a metal, make the known error itself unsure. The one of Np(VI) was missed by 16 mm/s when it was left out of the fit. We haven't compared this nucleus's calculated couplings with measured ones. Any hyperfine field from the 4f moments of Sm is left out.", "The remaining notes are on the crystal's structure and ground state.", "The crystal's relaxation began in space group Im-3m with 20 atoms in the primitive cell, and didn't keep that symmetry.", "The magnetic order is undecided, since the lowest states are too close to rank with confidence.", "The gap depends on the order: in r²SCAN+U and on the same k-points, another state, with opposed spins and no net moment, has a gap that is 0.06 eV wider.", "The electrons with a U may settle in several states, and this is the lowest that a search found in this cell."]}, "run_times": {"this_property": ["Our DFT code, r²SCAN single point, 2 runs (20 atoms, spin-polarised): 14 s (3×3×3 k-mesh) and 35 s (5×5×5 k-mesh) on 16 vCPUs (AMD EPYC).", "Our DFT code, r²SCAN single point with electric field gradients (20 atoms, 5×5×5 k-mesh, spin-polarised, 800 eV cutoff): 62 s on 16 vCPUs (AMD EPYC).", "Together these used 30 vCPU-minutes."]}}